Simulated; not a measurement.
{"formula": "Ba3Te2S", "space_group": "Immm", "property": "infrared spectrum", "method": {"name": "r²SCAN+rVV10, from the harmonic vibrations at Γ and the Born charges, with the response to a field in r²SCAN", "program": "dft", "known_error": "In our tests of r²SCAN on 200 measured infrared and Raman lines of 41 crystals, half of the frequencies were within 1.6% and nine in ten within 7%, soft ones worst, but no intensity was compared with a measurement."}, "notes": ["By symmetry, the optical modes are 2Ag + 2B2g + 2B3g, seen in Raman spectra alone; and 3B1u + 3B2u + 3B3u, seen in infrared spectra alone.", "Only a few kinds of bond are examined in naming a mode's motion, so it may also stretch others.", "The lines are at their harmonic, transverse frequencies. Stability away from Γ wasn't calculated. Intensities are areas, averaged over directions and for a mole of the formula as it's written. A relative one has the largest as 100, and is null where symmetry forbids the line. Brackets give the direction of the field that is absorbed. Only the main shares of the kinetic energy are given.", "The values leave out spin–orbit coupling.", "The remaining notes are on the crystal's structure and ground state.", "The gap in r²SCAN+rVV10 is typically 20 to 30% too narrow, by our tests.", "With spin–orbit coupling a gap in r²SCAN+rVV10 is usually too narrow, so it needn't be nearer the real one than the gap without."], "caution": "Some of these results are doubtful; see the notes after them.", "values": {"infrared_active_lines": 9, "strongest_line_cm-1": 153, "its_intensity_km_per_mol": 303, "total_intensity_km_per_mol": 1364, "highest_polar_longitudinal_frequency_cm-1": 209, "lines": [{"frequency_cm-1": 52, "symmetry": "B2u (∥ b)", "relative_intensity": 38, "raman_active": false, "kinetic_energy": "Ba 80%", "motion": "stretches Ba–S"}, {"frequency_cm-1": 58, "symmetry": "B3g", "relative_intensity": null, "raman_active": true, "kinetic_energy": "Te 50%, Ba 50%"}, {"frequency_cm-1": 59, "symmetry": "B2g", "relative_intensity": null, "raman_active": true, "kinetic_energy": "Ba 77%, Te 23%"}, {"frequency_cm-1": 71, "symmetry": "B3u (∥ a)", "relative_intensity": 14, "raman_active": false, "kinetic_energy": "Ba 77%, Te 21%"}, {"frequency_cm-1": 88, "symmetry": "B1u (∥ c)", "relative_intensity": 32, "raman_active": false, "kinetic_energy": "Ba 70%, Te 30%"}, {"frequency_cm-1": 89, "symmetry": "B2g", "relative_intensity": null, "raman_active": true, "kinetic_energy": "Te 77%, Ba 23%", "motion": "stretches Ba–Te"}, {"frequency_cm-1": 91, "symmetry": "Ag", "relative_intensity": null, "raman_active": true, "kinetic_energy": "Te 59%, Ba 41%"}, {"frequency_cm-1": 104, "symmetry": "B3u (∥ a)", "relative_intensity": 41, "raman_active": false, "kinetic_energy": "Ba 58%, Te 42%", "motion": "stretches Ba–Te"}, {"frequency_cm-1": 109, "symmetry": "Ag", "relative_intensity": null, "raman_active": true, "kinetic_energy": "Ba 59%, Te 41%", "motion": "stretches Ba–Te"}, {"frequency_cm-1": 110, "symmetry": "B2u (∥ b)", "relative_intensity": 16, "raman_active": false, "kinetic_energy": "S 78%, Te 20%", "motion": "stretches Ba–S"}, {"frequency_cm-1": 113, "symmetry": "B1u (∥ c)", "relative_intensity": 44, "raman_active": false, "kinetic_energy": "Ba 68%, Te 31%", "motion": "stretches Ba–Te"}, {"frequency_cm-1": 118, "symmetry": "B2u (∥ b)", "relative_intensity": 87, "raman_active": false, "kinetic_energy": "Ba 59%, Te 31%", "motion": "stretches Ba–Te"}, {"frequency_cm-1": 120, "symmetry": "B3g", "relative_intensity": null, "raman_active": true, "kinetic_energy": "Ba 50%, Te 50%", "motion": "stretches Ba–Te"}, {"frequency_cm-1": 153, "symmetry": "B3u (∥ a)", "relative_intensity": 100, "raman_active": false, "kinetic_energy": "S 94%", "motion": "stretches Ba–S"}, {"frequency_cm-1": 172, "symmetry": "B1u (∥ c)", "relative_intensity": 79, "raman_active": false, "kinetic_energy": "S 95%", "motion": "stretches Ba–S"}]}, "structure": {"cell": {"a": 4.781, "b": 6.851, "c": 14.483}, "sites": [["Ba", "2a", 0, 0, 0], ["Ba", "4i", 0, 0, 0.3485], ["Te", "4j", 0.5, 0, 0.1707], ["S", "2d", 0.5, 0, 0.5]], "relaxed_in": "r²SCAN+rVV10", "starting_structure": "a calculated one from the Alexandria database"}, "ground_state": {"method": "r²SCAN+rVV10", "program": "dft", "energy_above_hull_meV_per_atom": 40, "magnetic_order": "none"}, "notes_on_the_results": {"notes": ["The second strongest line, at 118 cm⁻¹, is 87% as strong as the strongest, so a small error could make them change places.", "The Born charges, as means over directions and each element's atoms, are 2.54 for Ba, −2.46 for Te and −2.72 for S.", "The remaining notes are on the crystal's structure and ground state.", "Another structure of this formula, one from OQMD in space group P-3m1, lies 12 meV per atom below the crystal."]}, "run_times": {"this_property": ["r²SCAN+rVV10 finite-difference Γ-point phonons with their ground state (6 atoms, 64 k-points): 37 s on 16 vCPUs (Intel Xeon).", "r²SCAN DFPT permittivity and Born charges with their ground state (6 atoms, 64 k-points, further k-points of its own for the field's response): 51 s on 16 vCPUs (Intel Xeon).", "Together these used 23 vCPU-minutes."]}}